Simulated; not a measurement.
{"formula": "Tl4Zn3F10", "space_group": "I4/mmm", "property": "relaxed structure and formation energy", "method": {"name": "r²SCAN", "program": "our DFT code", "known_error": "On oxides and halides in our tests, it missed measured formation enthalpies by 0.07 eV per atom and volumes by 1% on average. Its competing phases and elements may have used any of our builds. Put on one zero, their energies agreed within 0.13 meV per atom in nine of ten, but about one magnetic run in fifty ended in another state."}, "notes": ["A learned potential took the relaxation's first steps, and DFT finished it. No distortion of lower symmetry was looked for, except any that an order of spins or orbitals brings, so the crystal may be unstable against one.", "The values with spin–orbit coupling rest on a further run, with no atom moved. All the others leave it out. In our tests on six compounds, our DFT code and VASP differed by 0.01 eV per atom on average in the coupling's effect on the formation energy.", "The hull is built from a list of measured and predicted phases of these elements, in the same method. Most of those were relaxed by a learned potential and then loosely by DFT, which in a few left the potential's cell as it was.", "Without spin–orbit coupling, which lowers free atoms of Tl, Pb, Bi and Po, the cohesive energy is too high.", "A label such as Tl1 counts that element's sites, in the structure's order.", "The formation energy is relative to hcp Tl, hcp Zn and F₂ molecules.", "Our list of phases has no other structure of this formula, so none was compared.", "Without spin–orbit coupling, the gap in r²SCAN of a halide of Tl or Pb is typically about 10% too narrow.", "With spin–orbit coupling a gap in r²SCAN is usually too narrow, so it needn't be nearer the real one than the gap without."], "caution": "Some of these results are doubtful; see the notes after them.", "values": {"formation_energy_eV_per_atom": -2.296, "energy_above_hull_meV_per_atom": 0, "cohesive_energy_eV_per_atom": 3.56, "band_gap_eV": 4.16, "gap_is_direct": true, "least_direct_gap_eV": 4.16, "density_g_per_cm3": 7.76, "volume_Å3_per_atom": 15.15, "magnetic_order": "none", "formation_energy_with_spin_orbit_eV_per_atom": -2.249, "band_gap_with_spin_orbit_eV": 3.96, "least_direct_gap_with_spin_orbit_eV": 3.96, "dimensions_of_bonding": 3, "is_polar": false, "nearest_neighbours_Å": {"Zn–F": 1.99, "Tl–F": 2.9}, "neighbours": {"Tl1": "9 F (4 at 2.90, 4 at 2.91 and 1 at 2.92 Å)", "Tl2": "12 F (8 at 2.91 and 4 at 2.92 Å) [TlF₁₂ cuboctahedron]", "Zn1 and Zn2": "6 F at 1.99 to 2.06 Å [ZnF₆ octahedron]", "F1, F2 and F4": "2 Zn at 2.06 Å (179 to 180° apart) and 4 Tl at 2.90 to 2.92 Å", "F3": "1 Zn at 1.99 Å and 5 Tl (4 at 2.91 and 1 at 2.92 Å)"}, "shortest_distances_of_other_pairs_Å": {"Tl–Zn": 3.56}, "lowest_mixture_of_other_formulas": [{"formula": "Tl3Zn2F7", "space_group": "I4/mmm", "share_of_atoms": 0.706, "formation_energy_eV_per_atom": -2.274, "structure_is_from": "Alexandria"}, {"formula": "TlZnF3", "space_group": "Pm-3m", "share_of_atoms": 0.294, "formation_energy_eV_per_atom": -2.348, "structure_is_from": "the Materials Project"}], "energy_above_that_mixture_meV_per_atom": 0}, "structure": {"cell": {"a": 4.113, "c": 30.446}, "sites": [["Tl", "4e", 0, 0, 0.2967], ["Tl", "4e", 0, 0, 0.4322], ["Zn", "2a", 0, 0, 0], ["Zn", "4e", 0, 0, 0.1355], ["F", "4c", 0, 0.5, 0], ["F", "4e", 0, 0, 0.0677], ["F", "4e", 0, 0, 0.2008], ["F", "8g", 0, 0.5, 0.1359]], "relaxed_in": "r²SCAN", "before_relaxation": {"source": "a calculated one from the Alexandria database", "space_group": "I4/mmm", "cell": {"a": 4.196, "c": 30.978}, "sites": [["Tl", "4e", 0, 0, 0.297], ["Tl", "4e", 0, 0, 0.4321], ["Zn", "2a", 0, 0, 0], ["Zn", "4e", 0, 0, 0.136], ["F", "4c", 0, 0.5, 0], ["F", "4e", 0, 0, 0.0678], ["F", "4e", 0, 0, 0.2013], ["F", "8g", 0, 0.5, 0.1358]]}}, "notes_on_the_results": {"notes": ["In a separate calculation of its elastic constants at 0 K, a strain lowered the structure's energy, so it came out mechanically unstable. These values are for it undistorted.", "Through its 9 F, Tl1 shares faces with 5 Tl and 4 Zn, edges with 4 Tl, and corners with 8 Tl and 1 Zn. Through its 12 F, Tl2 shares faces with 6 Tl and 8 Zn, and corners with 12 Tl. Through its 6 F, Zn1 shares faces with 8 Tl, and corners with 6 Zn (Zn–F–Zn 180°). Through its 6 F, Zn2 shares faces with 8 Tl, and corners with 1 Tl and 5 Zn (Zn–F–Zn 179 to 180°).", "The relaxed crystal is itself among the listed phases, one from Alexandria.", "No moments survive from a start with parallel spins.", "The band gap is direct, at a point near k = (0.46, 0, 0.99). The valence bands are as high at the zone-boundary point k = (0.5, 0, 0.5), to within 0.01 eV. Here k is in the reciprocal axes of the conventional cell."]}, "run_times": {"relaxation_and_ground_state": ["The learned potential PET-MAD, first guess at the structure, which DFT may not use (17 atoms): 23 s on 4 vCPUs (AMD EPYC).", "Our DFT code, r²SCAN single point, 2 runs (17 atoms): 8 s (25 k-points) and 17 s (49 k-points, spin-polarised) on 4 vCPUs (Intel Xeon).", "Our DFT code, r²SCAN relaxation (17 atoms, 49 k-points, 6 steps): 19 s on 4 vCPUs (Intel Xeon).", "Our DFT code, r²SCAN relaxation (17 atoms, 243 k-points, 2 steps): 9 s on 16 vCPUs (Intel Xeon).", "Our DFT code, r²SCAN single point with band energies, 3 runs (17 atoms, 49 k-points): from 16 s (bands at 18 k-points) to 24 s (bands at 34 k-points) on 4 vCPUs (Intel Xeon), summing to 60 s.", "Our DFT code, r²SCAN+SOC single point with band energies, 2 runs (17 atoms, 25 k-points): 6 s (bands at 9 k-points) and 24 s (with a search for the band edges over many further k-points) on 16 vCPUs.", "Together these used 19 vCPU-minutes."]}}